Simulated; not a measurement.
{"formula": "KScCu2P2", "space_group": "P-3m1", "property": "Bader charges", "method": {"name": "r²SCAN, with Bader's analysis of the density", "program": "our DFT code", "known_error": "In our tests on over 100 crystals, our DFT code's and VASP's mean charges of an element differed by 0.01 e in the median, and by about 0.3 e at most, in perchlorates, where our DFT code's match a calculation with all the electrons."}, "notes": ["A Bader charge is not an oxidation state: in a salt it's usually smaller, and in an alloy it also counts how the atoms share the space.", "Our own script averages the atoms' charges, and gives any maximum of the density on a bond between two like atoms of a non-metal or metalloid to those atoms.", "Electrons between the atoms, as in an electride, count as an atom's unless the density has a maximum there."], "structure": {"cell": {"a": 3.927, "c": 8.455}, "sites": [["K", "1a", 0, 0, 0], ["Sc", "1b", 0, 0, 0.5], ["Cu", "2d", "1/3", "2/3", 0.2989], ["P", "2d", "1/3", "2/3", 0.697]], "relaxed_in": "r²SCAN", "starting_structure": "a calculated one from the Alexandria database"}, "values": {"mean_charges_e": {"K": 0.76, "Sc": 1.69, "Cu": -0.02, "P": -1.21}, "mean_basin_volumes_Å3": {"K": 20.9, "Sc": 10.5, "Cu": 15.8, "P": 24.9}}, "ground_state": {"method": "r²SCAN", "program": "our DFT code", "energy_above_hull_meV_per_atom": 0, "magnetic_order": "none"}, "run_times": {"this_property": ["Our DFT code, r²SCAN single point with Bader charges (6 atoms, 882 k-points): 29 s on 4 vCPUs (Intel Xeon)."]}}